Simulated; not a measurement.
{"formula": "PdSe", "space_group": "P4_2/mbc", "property": "point defect", "of": {"defect": "As on Se's site", "site": ["Se", "16i", 0.1103, 0.823, 0.2245]}, "method": {"name": "r²SCAN supercell at one k-point, searched from several starting structures in PBEsol, corrected for its size, and set against HSE06's band edges", "program": "VASP 6.6.1, with our DFT code for the band edges and the permittivity, and pydefect 0.10.1 for the correction", "known_error": "Twenty-four acceptors' levels were 0.26 eV from measured ones on average, and mostly too deep; formation energies were 0.5 eV off for Schottky and Frenkel pairs, nearly all in halides, and a like calculation of neutral oxygen vacancies was 0.8 eV off."}, "notes": ["Only the nearest neighbours are listed, so longer bonds may be left out."], "caution": "Some of these results are doubtful; see the notes after them.", "structure": {"cell": {"a": 11.688, "c": 7.057}, "sites": [["Pd", "8g", 0.1128, 0.6128, 0.25], ["Pd", "8h", 0.0448, 0.1303, 0], ["Pd", "8h", 0.2314, 0.3578, 0], ["Se", "8g", 0.4036, 0.9036, 0.25], ["Se", "16i", 0.1103, 0.823, 0.2245]], "relaxed_in": "r²SCAN", "starting_structure": "a measured one from the Crystallography Open Database"}, "values": {"host_band_gap_eV": 0.92, "stable_charges": [1, -1], "transition_levels": [{"charges": "+1/-1", "above_valence_band_eV": 0.53, "below_conduction_band_eV": 0.39}], "formation_energy_with_fermi_level_at_valence_band_top_eV": {"+1": 0.35, "-1": 1.41}, "formation_energy_with_fermi_level_in_mid_gap_eV": 0.81, "growth_for_these_energies": {"favours_the_defect": "most", "chemical_potentials_from_elements_at_0_K_eV": {"As": -0.37, "Se": -0.4}, "in_equilibrium_with": ["solid Pd₅As₂ (structure by analogy)", "solid PdAsSe from the Materials Project"]}}, "ground_state": {"method": "r²SCAN", "program": "our DFT code", "energy_above_hull_meV_per_atom": 0, "magnetic_order": "none"}, "notes_on_the_results": {"notes": ["Charges from +1 to −1 were calculated, in a supercell of 96 atoms whose images lie 13.7 Å apart. There, at one mean-value k-point, away from Γ, VASP relaxed ten defect structures with PBEsol, and then, with r²SCAN, the best at each charge that the defect held. A relaxation stops, often at its first step in the second functional, once it is predicted to gain under 4 meV more in the first or 8 meV in the second, and that gain is counted. One that runs out of steps may have up to 50 meV left. The size correction (after Kumagai and Oba) uses a static permittivity of 20 to 21 by axis, from our DFT code's perturbation theory with r²SCAN. That functional gives this crystal a direct gap of only 0.50 eV, so the permittivity is a rough one, from a coarse k-mesh that avoids the points of high symmetry. Of two sites it is on the one that is lowest at a charge of −1, by 0.03 eV in PBEsol. Its other charges were started only there, and on another site its levels may differ.", "Aligned by the mean electrostatic potential, HSE06's valence-band top lies 0.42 eV below r²SCAN's, and its conduction-band bottom 0.14 eV above r²SCAN's, whose gap is 0.35 eV with the supercell's settings. Unless it is said below, a deep level stays put while those edges move, so its depth changes by that edge's shift.", "The level (+1/−1) takes more than one electron at once (negative U), and there the charge 0 lies 0.38 eV higher by a hydrogen-like estimate.", "At a charge of −1, it has 4 Pd at 2.45 Å, where Se had 4 Pd at 2.46 to 2.49 Å. At a charge of +1, it has 4 Pd at 2.40 to 2.50 Å, where Se had 4 Pd at 2.46 to 2.49 Å.", "Another form of this crystal is 1 meV per atom lower, so this one may be unstable to a distortion that this supercell can't hold.", "The remaining notes are on the crystal's structure and ground state.", "In r²SCAN, a gap as narrow as this crystal's is often half the real one, or less."]}, "run_times": {"this_property": ["Our DFT code, r²SCAN single point (48 atoms, 12 k-points): 3.4 min on 4 vCPUs (AMD EPYC 7R43).", "Our DFT code, HSE06 single point with band energies (48 atoms, 4 k-points, bands at 6 k-points): 9.0 min on 32 vCPUs (AMD EPYC).", "Our DFT code, HSE06 single point (48 atoms, 4 k-points): 3.1 min on 32 vCPUs (AMD EPYC).", "Our DFT code, r²SCAN single point with band energies (48 atoms, 36 k-points, bands at 4 k-points): 2.7 min on 4 vCPUs (Intel Xeon Platinum 8259CL).", "Our DFT code, r²SCAN DFPT permittivity and Born charges with their ground state (48 atoms, 8 k-points): 33 min on 16 vCPUs (AMD EPYC).", "Our DFT code, r²SCAN DFPT Γ-point phonons with their ground state (48 atoms, 8 k-points): 13 min on one H100 GPU.", "pydefect, finite-size charge corrections, 9 runs: 2 to 3 s each on 4 vCPUs (AMD EPYC), summing to 20 s.", "Its runs, timed or not, include those on the perfect crystal, and any on an element, but not those behind its hull of competing phases."]}}